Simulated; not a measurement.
{"formula": "Hf2FeCo", "space_group": "P4/mmm", "property": "optical response and colour of a metal", "method": {"name": "r²SCAN", "program": "dft", "known_error": "In our tests on 21 metals, its reflectance near 633 nm missed the measured one by 4 percentage points in the median, but by 19 to 28 in copper, TiN and AuAl₂, and in an earlier test by 38 in VN."}, "notes": ["The spectrum is that of independent particles, without local fields or spin–orbit coupling. The free electrons' damping isn't calculated, but taken as 0.1 eV. The transitions between bands are smeared by 0.1 eV, and their lifetimes, which would smooth peaks and dips, are left out.", "A reflectance is a flat surface's at normal incidence, and the colour is that of its mirror reflection in daylight. They and ε are means over polarisations. The film is free-standing and has that mean ε, and the sunlight is AM1.5G. The sphere is far smaller than the wavelength, and a value for a range is a mean over photon energy. The dip is the lowest clear local minimum from 390 to 750 nm, and its place is only rough.", "These are the figures of the magnetic order that is given, and can change much with that order. The plasma energy and colour can be far off if the moments are false.", "The lowest plasmon is taken as the first energy at which ε₁ rises through zero with an ε₂ under 2, or under 5 if that zero is sharp. The strongest peak of energy loss can lie far higher. Over 8 eV ε₁ often grazes zero, so the plasmon can be many eV wide, and another zero could have counted. Its energy hasn't been tested against measurement.", "The remaining notes are on the crystal's structure and ground state.", "r²SCAN puts the magnetic metals Cr, Fe and Co too low in energy beside many of their compounds, so one that has been made can seem unstable, most of all where that element is among its competing phases.", "r²SCAN can give a metal moments that are too large, or that the real one lacks, and can choose the wrong order."], "structure": {"cell": {"a": 4.459, "c": 3.154}, "sites": [["Hf", "2e", 0, 0.5, 0.5], ["Fe", "1a", 0, 0, 0], ["Co", "1c", 0.5, 0.5, 0]], "relaxed_in": "r²SCAN", "starting_structure": "a calculated one from the Alexandria database"}, "values": {"unscreened_plasma_energy_of_free_electrons_eV": 4.9, "polarisation_of_plasmon_and_onset": "none, as they are those of the mean ε", "lowest_plasmon_eV": 18.67, "interband_onset_eV": null, "reflectance_percent": {"450 nm": 50, "550 nm": 48, "633 nm": 45, "650 nm": 44}, "permittivity_at_633_nm": {"ε1": 10, "ε2": 16}, "dip_in_reflectance": {"wavelength_nm": 720, "reflectance_percent": 44}, "interband_ε2": {"0.5 eV": 19, "0.75 eV": 15, "1 eV": 16, "1.25 eV": 15, "1.5 eV": 15, "2 eV": 16, "3 eV": 19, "5 eV": 11}, "colour_CIELAB": {"L*": 74, "a*": -1, "b*": -3, "C*": 3}, "sunlight_absorbed_by_an_opaque_piece_percent": 49, "daylight_through_a_10_nm_film_percent": 23, "width_of_hyperbolic_range_eV": 0.0, "absorption_of_a_small_sphere_in_water_um2_per_um3": {"400 to 700 nm": 10, "700 to 1350 nm": 7.0}, "mean_interband_ε2_from_800_to_2500_nm": 15}, "ground_state": {"method": "r²SCAN", "program": "dft", "energy_above_hull_meV_per_atom": 29, "magnetic_order": "ferromagnetic"}, "notes_on_the_results": {"notes": ["The free electrons' plasma energy is 4.90 eV (4.9 across c and 5.0 along c). The mean ε₁ first rises through zero at 1.13 eV, but with an ε₂ of 17 that is too damped to count as a plasmon. The lowest zero that is sharp, or has little loss, is the plasmon at 18.67 eV.", "Up to 8 eV, the mean ε₂ of the transitions between bands has a local peak of 21 at 2.6 eV. It is already over 1 at 0.3 eV, the lowest energy that is looked at, so no onset is given. A clear window, in which it stays under 1 just above the plasmon, is looked for only where the plasmon lies under 5 eV.", "The absorption of a small sphere of it in water has no strong, clear peak between 0.5 and 5 eV, but rises to 47 μm² per μm³ by 5 eV. The sphere's plasmon needs ε₁ near −3.5 and a small ε₂.", "From 3.93 eV to 4.13 eV, ε₁ is negative for one polarisation and positive for another. But to count as hyperbolic it has to be larger in size than ε₂ in both, and no such range is 0.05 eV wide. Within that stretch it comes nearest at 4.04 eV, where ε is −0.29 + 14i across c and 2.0 + 14i along c.", "The remaining notes are on the crystal's structure and ground state.", "Another structure of this formula, one built by analogy with a form of Hf₂FeRh, in space group Fm-3m, lies 5 meV per atom below the crystal."]}, "run_times": {"this_property": ["r²SCAN single point with independent-particle optics (4 atoms, 3,456 k-points, 85 bands, k·p interpolation between the k-points, spin-polarised): 3.3 min on 4 vCPUs (Intel Xeon)."]}}